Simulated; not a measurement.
{"step": "Si–H → bare Si + H in a nearby bond, in a cell of charge −1", "site": "a dangling bond on Si, backed by two Si and one O", "place": "0.7 Å into the Si₀.₇₅Ge₀.₂₅ from interface 2, strained Si₀.₇₅Ge₀.₂₅(001) under SiO₂", "stack": "SiO₂ on strained Si₀.₇₅Ge₀.₂₅(001)", "series": ["H that leaves one passivated site, to end in a nearby bond (at H111, a dangling bond on Si, backed by two Si and one O) in a stack of SiO₂ on strained Si₀.₇₅Ge₀.₂₅(001), by the charge", "the step X–H → bare X + H in a nearby bond, in a cell of charge −1 (X is the site's own atom), at the dangling bonds in a stack of SiO₂ on strained Si₀.₇₅Ge₀.₂₅(001)", "X–H → bare X + H in a nearby bond, in a cell of charge −1 (X is the site's own atom), at the dangling bond that H111 leaves in a stack of SiO₂ on Si(001) (model 3), and in stacks of the same bonding, by the channel's share of Ge"], "model": "The clean cell has 208 atoms and is 10.9 × 10.9 Å in the plane. It repeats 18 Å of Si₀.₇₅Ge₀.₂₅ and 12 Å of amorphous SiO₂, with no vacuum. In the plane the Si₀.₇₅Ge₀.₂₅ has r²SCAN's lattice constant of Si (a = 5.444 Å). The alloy is ordered, but its atoms that bond to the film's anions are all Si, and so are those that bear H. Its band edges are those of a 16-atom cell of another order, which in r²SCAN lay within 0.06 eV (about 10% of the gap) of the mean of six random 64-atom ones. The film is one small, fully bonded network of about 2.2 g/cm³, which stands in for the glass. The channel's atoms with one, two and three bonds to O number 2, 5 and 2 at interface 1, and 2, 5 and 0 at interface 2. The cell has the bonds of a model of SiO₂ on Si(001). That is one of 48 networks that were annealed by switching bonds under a model of springs, with six H atoms on chosen sorts of site. The learned potential PET-MAD relaxed the lowest, and r²SCAN chose among eight for a low energy, a clean gap, a small field in the channel and a usual density. The cell was aged until 47 anneals and pushes with PET-MAD proposed nothing that r²SCAN put 0.01 eV lower. r²SCAN then relaxed its atoms and its period. A real interface has many local structures, and this is only one. The disorder of so small a cell leaves a built-in field of about 0.5 V/nm in the film, in HSE06, which shifts its levels with depth. The alloy's order has two planes of pure Si and two of half Ge in turn, which a trend with depth will follow. The three planes beside interface 2 have no Ge.", "method": "Plane-wave PAW DFT in our DFT code, with waves that fade out about a cutoff of 510 eV and end at 561, the one k-point (¼, ¼, ¼) and 0.01 eV of Gaussian smearing. A model of springs sketched routes for this step, with its possible partners and the sides from which they meet. A learned potential followed those, and proposed 4 routes. The meta-GGA r²SCAN took a single point at each one's top, and relaxed the ends of each, with all atoms free in a fixed lattice. It ran a climbing-image nudged elastic band of five inner images on 2 of them, and the one with about the lowest top is given, with a preference for the named bonds and for low ends. The screened hybrid HSE06 then relaxed that route's ends and band again. The values in the double range-separated hybrid HISS are single points on HSE06's structures. A charge's periodic images are removed by this study's own solution of Komsa and Pasquarello's model for layered dielectrics. A band edge is the bulk's in the same functional, lined up by the potential in its layer. Every functional's start, top and end were solved with a search for lower electronic states. This is one step at one site of one model, and another mechanism can be lower. The energies have no vibrations, tunnelling or temperature.", "known_errors": "Against 10 measured activation energies of H₂'s reaction with dangling bonds and of the H's loss, with zero-point terms, HSE06 was 0.35 eV off on average (16% of their size). That missed our marks, but beat predicting no change between like cases. The others' mean misses were: HISS 0.36 eV (17%), r²SCAN 0.39 eV (18%). At the Si and Ge of a channel, its barriers counted from H₂ in the gas were on average 0.33 eV too low (21%), and its energies to free an H atom 0.48 eV too high (18%). Some of the measured barriers count from H₂ dissolved in the oxide, which could move that first error by 0.1 eV (6%) either way. Those are all in Si, SiGe, SiC or SiO₂, and no other material's, passivant's or step's energy was checked. In 162 cases drawn at random, a wider search from another seed found a top over 0.1 eV lower in r²SCAN for 11, by up to 1.05 eV (65% of its barrier). In 124 cases, VASP's r²SCAN barrier on the same structures differed by 0.01 eV on average (0.9%).", "notes": ["In HSE06 the path passes a well of at least 1.94 eV, which may come from a detour of the band, and only one of its tops was climbed.", "In r²SCAN the path passes a well of at least 1.55 eV, which may come from a detour of the band, and only one of its tops was climbed.", "In r²SCAN another route's end, with the products placed otherwise, lies 0.06 eV under this one's, so the barrier from there is that much higher.", "In HSE06, HISS and r²SCAN the start has an electron in the stack's own bands, or on atoms further from the site. Its energy then may depend on this thin cell, so no barrier or reaction energy uses it.", "In HSE06, HISS and r²SCAN the end has an electron in the stack's own bands, or on atoms further from the site. Its energy then may depend on this thin cell, so no barrier or reaction energy uses it."], "conventions": "The reaction energy is the end's less the start's. Each is this route's own local minimum, with the reactants or the products side by side, and their lowest form can lie well under it. Atoms keep their numbers in the clean stack, but for added ones and the site's own H, which follow those, and z runs across the layers. Each near atom is given in one periodic image, so a bond may cross the cell's edge. An IAO charge is an atom's charge in our DFT code's intrinsic atomic orbitals. This thin cell's gap is wider than the bulk's, so it can hold a carrier on atoms that it would leave in a thick layer.", "bonds_in_HSE06": {"broken": ["Si1–H209", "Si6–Si9"], "formed": ["Si6–H209", "Si9–H209"]}, "eV over the neutral passivated site alone and an electron at the conduction edge of Si₀.₇₅Ge₀.₂₅": {"top": {"HSE06": 3.12, "HISS": 3.44, "r²SCAN": 3.06}}, "paths": {"HSE06": {"distance_along_it_angstrom": [0.0, 2.65, 4.42, 6.14, 7.96, 11.04, 12.65], "uncorrected_energy_eV": [0.0, 1.8, 2.14, 1.57, 0.2, 2.77, 2.24], "lengths_angstrom": {"Si1–H209": [1.46, 1.7, 1.86, 1.62, 1.49, 2.4, 3.39], "Si6–Si9": [2.32, 2.33, 2.31, 2.32, 2.31, 2.61, 3.07], "Si6–H209": [3.8, 3.56, 2.94, 3.87, 4.17, 1.7, 1.54], "Si9–H209": [3.03, 1.61, 1.79, 1.84, 2.84, 1.55, 1.7]}}, "r²SCAN": {"distance_along_it_angstrom": [0.0, 1.77, 3.63, 5.73, 7.68, 9.39, 10.95], "uncorrected_energy_eV": [0.0, 1.82, 1.64, 0.27, 2.14, 2.7, 2.16], "lengths_angstrom": {"Si1–H209": [1.47, 1.67, 1.67, 1.49, 2.42, 2.43, 3.38], "Si6–Si9": [2.32, 2.32, 2.33, 2.32, 2.31, 2.64, 3.07], "Si6–H209": [3.77, 2.79, 3.75, 4.12, 2.57, 1.68, 1.54], "Si9–H209": [3.03, 1.64, 1.72, 2.81, 1.66, 1.55, 1.69]}}}, "hydrogen's_vibrations_in_r²SCAN": {"moving_atoms_with_all_others_held": ["H209"], "harmonic_modes_per_cm": {"start": [653, 781, 2304], "top": [620, 963, 1854], "end": [678, 867, 1979]}, "note": "The top's unstable mode needs atoms that are held here, so it isn't among these, and the top's zero-point term keeps a mode too many.", "zero_point_energy_to_add_eV": {"barrier": {"H": -0.019, "D": -0.013}, "reverse_barrier": {"H": -0.005, "D": -0.004}, "reaction_energy": {"H": -0.013, "D": -0.009}}}, "electrons_in_HSE06": {"gap of Si₀.₇₅Ge₀.₂₅, eV": 0.91, "start": {"iao_charges": {"H209": -0.12, "Si1": 0.68, "Si6": 1.05, "Si9": -0.16}, "hirshfeld_spins": {"Si32": 0.02, "Si8": 0.02, "Si38": 0.02, "Ge39": 0.02}}, "top": {"iao_charges": {"H209": -0.06, "Si1": 0.24, "Si6": 1.05, "Si9": 0.06}, "hirshfeld_spins": {"Si6": 0.14, "Si16": 0.08, "Si7": 0.05, "Si1": 0.05}, "localised orbitals over the valence edge of Si₀.₇₅Ge₀.₂₅": [{"eV": 0.4, "spin": "down", "filling": 1.0, "largest_shares": {"Si1": 0.39, "Si10": 0.09, "Si9": 0.09, "O154": 0.06}}, {"eV": 1.08, "spin": "up", "filling": 1.0, "largest_shares": {"Si6": 0.12, "Si16": 0.07, "Si1": 0.05, "H209": 0.05}}]}, "end": {"iao_charges": {"H209": -0.17, "Si1": 0.29, "Si6": 1.23, "Si9": 0.1}, "hirshfeld_spins": {"Si9": 0.02, "Si32": 0.02, "Si8": 0.02, "Si17": 0.02}}}, "ends_in_HSE06": {"start": [{"atom": "H209", "bonds_angstrom": {"Si1": 1.463}}, {"atom": "Si1", "bonds_angstrom": {"H209": 1.463, "O154": 1.641, "Si9": 2.329, "Si10": 2.344}, "bond_angles_degrees": [103.7, 105.4, 106.4, 108.4, 116.7, 116.8]}, {"atom": "Si6", "bonds_angstrom": {"O156": 1.635, "O184": 1.652, "Si9": 2.319, "Si16": 2.357}, "bond_angles_degrees": [103.2, 108.0, 108.5, 109.4, 113.4, 114.0]}, {"atom": "Si9", "bonds_angstrom": {"Si22": 2.305, "Si6": 2.319, "Si1": 2.329, "Si17": 2.358}, "bond_angles_degrees": [104.5, 106.1, 108.7, 110.5, 111.0, 115.6]}], "end": [{"atom": "H209", "bonds_angstrom": {"Si6": 1.536, "Si9": 1.7}, "bond_angles_degrees": [142.6]}, {"atom": "Si1", "bonds_angstrom": {"O154": 1.681, "Si9": 2.33, "Si10": 2.405}, "bond_angles_degrees": [83.2, 99.5, 106.6]}, {"atom": "Si6", "bonds_angstrom": {"H209": 1.536, "O156": 1.611, "O184": 1.621, "Si16": 2.315}, "bond_angles_degrees": [96.7, 101.4, 106.8, 110.6, 117.7, 120.0]}, {"atom": "Si9", "bonds_angstrom": {"H209": 1.7, "Si22": 2.327, "Si1": 2.33, "Si17": 2.356}, "bond_angles_degrees": [83.3, 86.3, 113.6, 114.7, 117.1, 126.1]}]}, "near_atoms_in_HSE06_angstrom": {"start": {"H209": [2.31, -0.22, -1.02], "Si9": [0.51, 0.14, 1.39], "Si6": [-0.99, 1.31, 0.06], "O156": [-0.06, 1.83, -1.18], "O184": [-2.11, 0.25, -0.54], "Si1": [1.75, -1.18, -0.07], "O154": [0.92, -2.26, -0.99], "Si22": [-0.82, -1.18, 2.73], "Si5": [-3.18, -0.89, -0.02], "O189": [-0.63, -1.45, -2.97], "Si17": [1.97, 1.6, 2.52], "Si129": [0.06, -2.75, -2.25], "Si139": [0.5, 2.9, -2.23], "Si16": [-2.1, 3.06, 1.19], "O207": [1.54, 2.15, -3.21], "Si10": [3.28, -2.44, 1.19], "Si30": [-2.12, 0.3, 3.98], "O187": [4.34, 0.51, -1.2], "Si21": [-3.43, 1.69, 2.61], "O146": [-0.78, 3.4, -3.11], "O178": [3.05, 0.0, -3.47], "Si142": [1.95, 0.94, -4.18], "Ge25": [0.58, -2.54, 4.04], "Ge27": [0.6, 2.94, 3.96], "Si19": [1.93, -3.81, 2.56], "Si26": [3.34, 0.3, 3.9], "Si2": [4.87, 1.66, -0.15], "Si133": [4.5, 0.2, -2.78]}, "top, those over 0.1 Å from the start": {"H209": [0.0, 0.0, 0.0], "Si9": [0.76, -0.1, 1.34], "O156": [-0.12, 1.95, -1.05], "O184": [-2.19, 0.31, -0.52], "Si1": [2.08, -1.14, -0.38], "O154": [1.03, -2.29, -1.04], "O207": [1.51, 2.09, -3.13]}, "end, those over 0.1 Å from the start": {"H209": [-0.3, 0.95, 1.11], "Si9": [0.92, -0.19, 1.46], "Si6": [-1.19, 1.48, -0.02], "Si1": [1.93, -1.09, -0.44], "Si16": [-2.22, 3.15, 1.2], "Si10": [3.18, -2.35, 1.17]}}, "other_routes_in_r²SCAN": ["Its top lies 0.04 eV over the given one's."], "run_times": ["r²SCAN relaxation in our DFT code (208 atoms): 37 s on 16 vCPUs (AMD EPYC).", "r²SCAN single point with a search for lower states in our DFT code, 4 runs (208 atoms): 97 to 302 s each on 16 vCPUs (AMD EPYC, Intel Xeon).", "sketches of the reaction's routes from a model of springs: 3 s on 2 vCPUs (AMD EPYC).", "searches for saddles and their ends with a learned potential, and not DFT (208 atoms): 49 s on one shared H100.", "r²SCAN single point in our DFT code, 4 runs (208 atoms): 116 to 233 s each on 16 vCPUs (AMD EPYC 9755, Intel Xeon, Intel Xeon Platinum 8488C).", "r²SCAN relaxation of a reaction's end in our DFT code, 8 runs (208 atoms): 123 to 503 s each on 16 vCPUs (AMD EPYC, AMD EPYC 9755, Intel Xeon, Intel Xeon Platinum 8488C).", "r²SCAN elastic band in our DFT code, 2 runs (208 atoms): 1,597 to 3,040 s each on 16 vCPUs (AMD EPYC, Intel Xeon).", "HSE06 relaxation in our DFT code (208 atoms): 221 s on 16 vCPUs (AMD EPYC).", "HSE06 single point with a search for lower states in our DFT code, 4 runs (208 atoms): 33 to 34 s each on one H100.", "HSE06 relaxation of a reaction's end in our DFT code (208 atoms): 21 s on one H100.", "HSE06 relaxation of a reaction's end in our DFT code (208 atoms): 961 s on 16 vCPUs (AMD EPYC 9755).", "HSE06 elastic band in our DFT code (208 atoms): 7,233 s on 32 vCPUs (AMD EPYC).", "HISS single point with a search for lower states in our DFT code, 3 runs (208 atoms): 44 to 46 s each on one H100.", "HISS single point with a search for lower states in our DFT code (208 atoms): 58 s on one H200.", "r²SCAN displacements of hydrogen in our DFT code, 3 runs (208 atoms): 235 to 479 s each on 16 vCPUs (AMD EPYC, Intel Xeon)."]}